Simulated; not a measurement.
{"formula": "Sr3Sc4O9", "space_group": "R3", "property": "point defect", "of": {"defect": "O vacancy", "site": ["O", "9b", 0.0127, 0.5733, 0.0294]}, "method": {"name": "DD-RSH-CAM supercell at one k-point, with the atoms held where r²SCAN left them after a search in PBEsol, and corrected for its size", "program": "VASP 6.6.1, with our DFT code for the band gap and the permittivities, and pydefect 0.10.1 for the correction", "known_error": "Seven anion vacancies' levels were 0.2 eV from measured ones on average."}, "notes": ["Charges from +2 to −2 were calculated, in a supercell of 64 atoms whose images lie 10.2 Å apart. There, at one mean-value k-point, away from Γ, VASP relaxed twelve defect structures with PBEsol, and then, with r²SCAN, the best at each charge that the defect held. A relaxation stops, often at its first step in the second functional, once it is predicted to gain under 4 meV more in the first or 8 meV in the second, and that gain is counted. One that runs out of steps may have up to 50 meV left. The size correction (after Kumagai and Oba) uses a static permittivity of 18 to 59 by axis. Of two sites it is on the one that is lowest at a charge of +2, by 0.60 eV in PBEsol. Its other charges were started only there, and on another site its levels may differ.", "VASP then ran DD-RSH-CAM on four of the defect's structures and on the perfect cell, with the atoms held. Those are the states that were stable in r²SCAN or might become so, and the hybrid hasn't tested any other charge. The valence-band top is the perfect cell's highest level, moved by r²SCAN's step from its k-point to the true top, and the gap of 6.3 eV is DD-RSH-CAM's by our DFT code. DD-RSH-CAM's share of exact exchange falls from 100% at short range to 25% at long range, which is the inverse of the crystal's electronic permittivity, and is half way between at 0.3 Å.", "In our tests on nine oxides of Zn, Cd or main-group metals, DD-RSH-CAM's gap was always wider than the measured one, by 0.7 eV on average. So this gap may be too wide, and levels may lie nearer one edge or both than is given.", "The remaining notes are on the crystal's structure and ground state.", "The gap in r²SCAN is typically 20 to 30% too narrow, by our tests."], "caution": "Some of these results are doubtful; see the notes after them.", "values": {"host_band_gap_eV": 6.26, "stable_charges": [2, 1, 0, -1], "transition_levels": [{"charges": "+2/+1", "above_valence_band_eV": 4.51, "below_conduction_band_eV": 1.75}, {"charges": "+1/0", "above_valence_band_eV": 4.98, "below_conduction_band_eV": 1.29}, {"charges": "0/-1", "above_valence_band_eV": 5.58, "below_conduction_band_eV": 0.68}]}, "structure": {"cell": {"a": 5.671, "c": 23.6}, "sites": [["Sr", "3a", 0, 0, 0], ["Sr", "3a", 0, 0, 0.1686], ["Sr", "3a", 0, 0, 0.5774], ["Sc", "3a", 0, 0, 0.3029], ["Sc", "3a", 0, 0, 0.4276], ["Sc", "3a", 0, 0, 0.7415], ["Sc", "3a", 0, 0, 0.8669], ["O", "9b", 0.0127, 0.5733, 0.0294], ["O", "9b", 0.1068, 0.3347, 0.9182], ["O", "9b", 0.1151, 0.7735, 0.4763]], "relaxed_in": "r²SCAN", "starting_structure": "a calculated one from the Alexandria database"}, "ground_state": {"method": "r²SCAN", "program": "our DFT code", "energy_above_hull_meV_per_atom": 39, "magnetic_order": "none"}, "notes_on_the_results": {"notes": ["The perfect crystal gains by a distortion that a defect or a carrier set off in another calculation, so it is probably unstable at 0 K, and these numbers are for the undistorted form.", "As the Fermi level rises through the gap, the defect's charge goes from +2 to +1, then 0, then −1. (+2/+1) lies 4.51 eV above the valence-band top and 1.75 eV below the conduction-band bottom. (+1/0) lies 4.98 eV above the valence-band top and 1.29 eV below the conduction-band bottom. (0/−1) lies 5.58 eV above the valence-band top and 0.68 eV below the conduction-band bottom.", "Counting from the valence-band top, the study from r²SCAN's energies, in HSE06's gap of 5.1 eV, has (+2/+1) at 3.60 eV; (+1/0) at 4.05 eV; (0/−1) at 4.59 eV. That puts (+2/+1) 1.47 eV, (+1/0) 1.01 eV and (0/−1) 0.48 eV below HSE06's conduction-band bottom.", "At a charge of +2, its 3 nearest Sc (at first 2.05 to 2.23 Å away) move about 0.2 Å outwards. At a charge of +1, with one unpaired electron and 38% of the atoms' spin on one Sc, its 3 nearest Sc (at first 2.05 to 2.23 Å away) move about 0.1 Å outwards. At a charge of 0, its 3 nearest Sc (at first 2.05 to 2.23 Å away) move about 0.05 Å outwards. At a charge of −1, with one unpaired electron and 39% of the atoms' spin on two Sr, its 3 nearest Sc (at first 2.05 to 2.23 Å away) move about 0.05 Å outwards.", "It didn't settle on every site, so a lower one may have been missed."]}, "run_times": {"this_property": ["Our DFT code, r²SCAN DFPT permittivity and Born charges with their ground state (16 atoms, 49 k-points, further k-points of its own for the field's response): 10 s on 16 vCPUs (AMD EPYC).", "Our DFT code, RPA@r²SCAN dielectric matrix at one q-point with its ground state (16 atoms, 4 k-points, 914 empty bands, 150 eV screening cutoff): 11 s on 16 vCPUs (AMD EPYC).", "Our DFT code, DD-RSH-CAM single point (16 atoms, 25 k-points): 23 s on 16 vCPUs (AMD EPYC).", "Our DFT code, DD-RSH-CAM's screened stand-in single point with band energies (16 atoms, 25 k-points, bands at 4 k-points): 40 s on 16 vCPUs (AMD EPYC).", "Our DFT code, r²SCAN single point (16 atoms, 49 k-points): 8 s on 4 vCPUs (Intel Xeon 6975P-C).", "Our DFT code, HSE06 single point with band energies (16 atoms, 25 k-points, bands at 4 k-points): 57 s on 16 vCPUs (AMD EPYC).", "Our DFT code, r²SCAN single point with band energies (16 atoms, 81 k-points, bands at 4 k-points): 14 s on 4 vCPUs (Intel Xeon 6975P-C).", "Our DFT code, r²SCAN DFPT Γ-point phonons, permittivity and Born charges with their ground state (16 atoms, 49 k-points, further k-points of its own for the field's response): 30 s on 16 vCPUs (AMD EPYC).", "pydefect, finite-size charge corrections, 16 runs: 2 to 3 s each on 4 vCPUs (AMD EPYC), summing to 39 s.", "Its runs, timed or not, include those on the perfect crystal, and the semilocal search for the defect's structures."]}}